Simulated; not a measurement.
{"formula": "Be2GeSiN4", "space_group": "I-4", "property": "Pockels effect", "method": {"name": "r²SCAN perturbation theory for χ⁽²⁾, the Raman tensors, the Born charges and the vibrations at Γ, in a clamped cell at 0 K and at low optical frequency", "program": "The DFT code for the response and the vibrations for the crystal's structure, with our own scripts for combining those by Veithen, Gonze and Ghosez's formula", "known_error": "In our tests on ten bulk crystals with gaps over 1.5 eV in r²SCAN, a main entry was typically 16% from the measured one and 0.6 to 1.3 times it, but three or four times off against films of AlN and GaN, and other entries were rougher."}, "notes": ["r is in Voigt's notation, with x, y and z along a, b and c. Symmetry gives the entries that aren't listed, and all change sign in the inverted crystal.", "Each largest value is over all polarisations of the light and directions of the field. The field's sense, which isn't given, is the one that makes r positive, and its parts' signs follow that.", "A field E changes the refractive index n by −n³rE/2.", "The remaining notes are on the crystal's structure and ground state.", "The gap in r²SCAN is typically 20 to 30% too narrow, by our tests."], "values": {"largest_r_pm_per_V": 0.12, "largest_n3r_pm_per_V": 1.16, "largest_n3r_over_the_permittivity_along_the_field_pm_per_V": 0.13, "of_the_largest_r": {"light_polarised": "at θ = 56° from z and φ = 31° from x", "field": "at θ = 51° from z and φ = −29° from x", "electrons_part_pm_per_V": 0.28, "ions_part_pm_per_V": -0.16, "clamped_permittivity_along_the_field": 8.76, "vibrations_that_give_most": [{"frequency_cm-1": 710, "part_pm_per_V": 0.14, "kinetic_energy": "64% on N and 27% on Be"}, {"frequency_cm-1": 851, "part_pm_per_V": -0.14, "kinetic_energy": "73% on N and 22% on Si"}, {"frequency_cm-1": 824, "part_pm_per_V": -0.1, "kinetic_energy": "75% on N and 22% on Si"}]}, "r_pm_per_V": {"r51": 0.1, "r63": 0.09, "r13": 0.05, "r41": 0.0}, "electrons_parts_pm_per_V": {"r51": 0.06, "r63": 0.55, "r13": 0.06, "r41": 0.54}, "ions_parts_pm_per_V": {"r51": 0.04, "r63": -0.46, "r13": -0.01, "r41": -0.54}, "refractive_indices_for_light_polarised": {"across c": 2.141, "along c": 2.158}}, "structure": {"cell": {"a": 4.115, "c": 8.267}, "sites": [["Be", "2a", 0, 0, 0], ["Be", "2c", 0, 0.5, 0.25], ["Ge", "2b", 0, 0, 0.5], ["Si", "2d", 0, 0.5, 0.75], ["N", "8g", 0.2377, 0.2441, 0.8704]], "relaxed_in": "r²SCAN", "starting_structure": "a calculated one from the Open Quantum Materials Database"}, "ground_state": {"method": "r²SCAN", "program": "dft", "energy_above_hull_meV_per_atom": 7, "magnetic_order": "none"}, "notes_on_the_results": {"notes": ["The electrons' response keeps r²SCAN's own gap, which is about 4.1 eV on its k-mesh, though a mesh can miss the band edges. The cell is clamped, as above its acoustic resonances, so the part that a piezoelectric strain adds is left out.", "The product n³r is largest for about the same light and field as r.", "The ratio of n³r to the clamped permittivity along the field is largest for about the same light and field as r.", "The largest r is a small remainder of larger parts that nearly cancel, so in proportion it's less sure than usual, and may depend much on the structure.", "The structure was relaxed with older ones."]}, "run_times": {"this_property": ["r²SCAN DFPT Γ-point phonons, permittivity and Born charges with their ground state (8 atoms, 128 k-points, further k-points of its own for the field's response): 18 s on 16 vCPUs (Intel Xeon).", "r²SCAN DFPT Raman tensors and χ⁽²⁾ with their ground state (8 atoms, 4×4×4 k-mesh, further k-points of its own for the field's response): 78 s on 16 vCPUs (Intel Xeon).", "Together these used 26 vCPU-minutes."]}}